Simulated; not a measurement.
{"step": "Ir(CH3NC(CH2)NCH3)* → Ir* + CH3NC(CH2)NCH3*", "face": "IrSi(011)", "about": "Part of a network of reactions for the thermal atomic layer deposition of IrSi on itself. The slab was cut from the crystal at rev-vdW-DF2's lattice (a = 5.556, b = 3.295, c = 6.265 Å), and is 7.4 Å thick, with its lowest 50% of atoms held and Si outermost. In rev-vdW-DF2 it had the lowest surface energy, by only 1 to 3%, of 38 endings of 9 low-index faces that aren't polar, each in its smallest cell, at chemical potentials midway between those of the film's equilibria with its two neighbouring solids. In rev-vdW-DF2's tests of this slab with Cl, CO and an adatom, a finer k-mesh than the energies' moved an energy of adsorption by up to 0.03 eV (1.6%), and more held layers by 0.07 eV (4.1%), where the percentages are of those energies' mean size.", "method": "Plane-wave PAW DFT in our DFT code. rev-vdW-DF2 made the structures and vibrations, from starts that learned potentials proposed, and r²SCAN+rVV10, optB88-vdW and RPBE are single points on those structures. optB88-vdW is close kin to rev-vdW-DF2, so their agreement shows little, and RPBE has no dispersion, so it binds large fragments too weakly. A star marks what is adsorbed. Each fragment is alone in its cell on a clean face, where a film that grows is crowded and rough. Energies are electronic, with no zero-point energy unless they say so. The slab is Ir48Si48, with its lowest 48 atoms held, in a cell of 1.57 nm² by 27.5 Å, with a dipole correction. Its k-mesh is 2×2 shifted for structures and 2×2 shifted for energies, which are extrapolated from a Gaussian smearing of 0.2 eV. Each energy had a search for lower electronic states. rev-vdW-DF2's also tested for a magnet, and the other methods have spin only where it found one. Wavenumbers are with the slab held still, so by the reduced mass the stretch of a bond to one of its atoms is too low, by up to about half where that atom is much the lighter. Reactants and products are each at their lowest found, and apart, from runs that aren't among those timed here. Atoms count as bonded within 1.22 times the sum of their covalent radii plus 0.1 Å, and hollows of different stacking aren't told apart.", "search": "The learned potential PET-MAD began 32 scans, and refined the lowest, which it also tried at 24 other places. Another learned potential climbed from 32 copies of the lowest tops. DFT tried 2 of the lowest paths, and a lower one may exist. Moves between sites and conformers are taken to be faster than the step. One calculator jumped between all these structures, which is the likely cause of any warning on its trajectory's energy.", "known_errors": ["Against 15 barriers of small molecules on Ru, Rh, Ir and NiAl, derived from measurements (three are those of functionals that match molecular beams, one of them RPBE), the mean absolute error was 0.41 eV (46% of the mean size) in rev-vdW-DF2, 0.50 (55%) in r²SCAN+rVV10, 0.35 (39%) in optB88-vdW and 0.16 (18%) in RPBE. On average rev-vdW-DF2 put the 7 from the gas 0.56 eV (77%) too low, the 5 splittings on the surface 0.29 eV (31%) too low and the 3 recombinations 0.28 eV (22%) too high. In rev-vdW-DF2, 29 differences between them of over 0.2 eV (0.87 on average) were 58% off, and 86% had the right sign. So rev-vdW-DF2 missed our pass mark (0.2 eV and 25%, with differences under 50% off and 85% right in sign). RPBE met it. Trends between faces are barely tested. No measured case had a halogen, a precursor or a large ligand, or was on Mo or a silicide.", "In all 26 whole reactions that were checked against tabulated enthalpies (of metal halides, carbonyls and RuO₄), all four methods put the way from the gaseous precursor to the film too far uphill, by a mean 1.6 to 1.9 eV a molecule (47% to 57% of the mean size). Their spread doesn't show this error, and how it's shared among the steps is unknown.", "A random 162 steps were searched again on PET-MAD alone, about three times as hard and from another seed. In rev-vdW-DF2 its top was over 0.1 eV lower (about 14% of a typical barrier) in 24, and that much higher in 11. Only 10 of the lower ones were converged saddles that lead to the products, and those were at most 0.5 eV lower.", "As a test of the program alone, VASP made r²SCAN+rVV10 single points on the same structures for 1099 steps of smaller fragments without spin. Its barriers differed from our DFT code's by a mean 0.004 eV (0.6% of their mean size), and by at most 0.03."], "outcome": "The top is a saddle that was converged on DFT's forces, with a negative curvature along its mode. DFT relaxations from its two sides gave the structures before and after it. Those could stop at 0.05 eV/Å, so either may be a shelf and no true minimum.", "top_above_the_reactants_eV": {"rev-vdW-DF2": 1.2, "r²SCAN+rVV10": 1.17, "optB88-vdW": 1.26, "RPBE": 1.08, "range": "0.18 eV, 15% of their mean size (0.09 eV without RPBE)"}, "reaction_energy_eV": {"rev-vdW-DF2": 0.74, "r²SCAN+rVV10": 0.78, "optB88-vdW": 0.77, "RPBE": 0.78, "range": "0.04 eV, 5% of their mean size (0.04 eV without RPBE)", "signs": "agree"}, "rates": {"about": "By transition-state theory, at kT/h over the highest in free energy of the top and the two sides, with no tunnelling, diffusion or count of equivalent paths. Where two fragments meet, a constant is per site, and is to be multiplied by both coverages. The adsorbate's atoms vibrate harmonically on a rigid slab, with imaginary modes and those under 50 cm⁻¹ raised to that, which understates the entropy of what is loosely bound.", "°C": [200, 300, 400], "forward": {"rev-vdW-DF2_zero_point_change_to_the_top_eV": -0.03, "rev-vdW-DF2_prefactor_over_the_top_at_300_°C_per_s": "1.2e+13", "log10_rate_constant_per_s": {"rev-vdW-DF2": [0.5, 2.7, 4.3], "r²SCAN+rVV10": [0.8, 3.0, 4.5], "optB88-vdW": [-0.2, 2.2, 3.8], "RPBE": [1.8, 3.8, 5.2], "range": [2.0, 1.6, 1.4], "range_without_RPBE": [1.0, 0.8, 0.7]}}, "backward": {"rev-vdW-DF2_zero_point_change_to_the_top_eV": -0.04, "rev-vdW-DF2_prefactor_over_the_top_at_300_°C_per_s": "6.9e+12", "log10_rate_constant_per_s": {"rev-vdW-DF2": [8.3, 9.1, 9.7], "r²SCAN+rVV10": [9.1, 9.8, 10.3], "optB88-vdW": [8.0, 8.9, 9.5], "RPBE": [10.0, 10.5, 10.9], "range": [2.0, 1.6, 1.4], "range_without_RPBE": [1.1, 0.9, 0.8]}}}, "in_rev-vdW-DF2": {"apart": {"Ir(CH3NC(CH2)NCH3)*": "Ir to 4 Ir and 2 Si; C to 1 Si; N to 1 Si", "Ir*": "Ir to 4 Ir and 2 Si", "CH3NC(CH2)NCH3*": "C to 1 Ir; N to 1 Si (×2)"}, "along_the_path": {"before": {"eV_against_the_top_on_the_structures_mesh": -1.17, "parting_Ir1–N11_Å": 2.08, "bonded": "Ir to 4 Ir and 2 Si; C to 1 Si; N to 1 Si"}, "top": {"eV_against_the_top_on_the_structures_mesh": 0.0, "parting_Ir1–N11_Å": 3.1, "bonded": "Ir to 4 Ir and 2 Si; C to 1 Si; N to 1 Si"}, "after": {"eV_against_the_top_on_the_structures_mesh": -0.01, "parting_Ir1–N11_Å": 3.38, "bonded": "Ir to 4 Ir and 2 Si; C to 1 Si; N to 1 Ir and 1 Si"}}, "at_the_top": {"bonds_to_the_slab_Å": {"Ir1–Si(s)": [2.25, 2.35], "Ir1–Ir(s)": [2.6, 2.7, 2.77, 2.91], "C2–Si(s)": [1.95], "N6–Si(s)": [1.81]}, "own_bonds_Å": {"C2–C5": 1.48, "C5–N6": 1.47, "N6–C7": 1.47, "C5–N11": 1.28, "N11–C12": 1.46}, "bader_charge_e": -2.04, "bader_charges_e": {"Ir1": -0.83, "C2": -0.58, "C5": 0.94, "N6": -1.3, "C7": 0.31, "N11": -1.1, "C12": 0.32}, "work_function_eV": {"clean": 4.95, "with_it": 4.43}, "d_band_centre_of_the_bonded_atoms_when_clean_eV": -2.11, "largest_move_of_a_slab_atom_Å": 0.5, "wavenumbers_cm-1": "47i 86 91 112 123 129 131 149 200 211 227 248 299 370 463 524 600 684 743 793 952 1016 1050 1056 1068 1096 1111 1148 1173 1368 1390 1391 1419 1429 1437 1449 1604 2884 2923 2947 2955 2992 3013 3019 3040", "structure_Å": "Ir1 0.00 0.00 0.66; C2 -4.24 -1.00 2.09; H3 -3.85 -1.82 2.69; H4 -5.31 -0.83 2.32; C5 -3.44 0.24 2.18; N6 -3.97 1.39 1.44; C7 -4.71 2.34 2.30; H8 -4.06 2.69 3.11; H9 -5.04 3.19 1.69; H10 -5.60 1.84 2.73; N11 -2.28 0.40 2.71; C12 -1.72 -0.68 3.51; H13 -0.84 -0.30 4.05; H14 -2.44 -1.08 4.25; H15 -1.39 -1.52 2.87; Si(s) -0.08 0.14 -1.68; Ir(s) 1.96 1.30 -0.79; Ir(s) -2.38 -0.23 -1.00; Ir(s) -0.42 -2.19 -0.67; Ir(s) -0.63 2.34 -0.52; Si(s) 1.93 -1.13 0.40; Si(s) -4.27 -1.39 0.18; Si(s) -2.92 1.92 0.07"}}, "run_times": ["a search for a fragment's poses with the learned potential PET-MAD (111 atoms): 1,021 s on 16 vCPUs (Intel Xeon).", "a search for a step's saddles with the learned potential PET-MAD (111 atoms): 1,950 s on 16 vCPUs (AMD EPYC).", "rev-vdW-DF2 search for a saddle and its ends in our DFT code, with the learned potential PET-MAD choosing the steps, 2 runs (111 atoms): 693 to 839 s each on 16 vCPUs (AMD EPYC, Intel Xeon).", "rev-vdW-DF2 relaxation of a slab in our DFT code (96 atoms): 55 s on 16 vCPUs (AMD EPYC).", "rev-vdW-DF2 single point on a slab in our DFT code, with a search for lower electronic states, 3 runs (96 to 111 atoms): 26 to 438 s each on 16 vCPUs (AMD EPYC, Intel Xeon).", "r²SCAN+rVV10 single point on a slab in our DFT code, with a search for lower electronic states, 2 runs (96 to 111 atoms): 161 to 184 s each on 16 vCPUs (AMD EPYC).", "optB88-vdW single point on a slab in our DFT code, with a search for lower electronic states, 2 runs (96 to 111 atoms): 31 to 48 s each on 16 vCPUs (AMD EPYC).", "RPBE single point on a slab in our DFT code, with a search for lower electronic states, 2 runs (96 to 111 atoms): 26 to 43 s each on 16 vCPUs (AMD EPYC, Intel Xeon).", "searches for saddles and their ends with a learned potential, and not DFT (111 atoms): 14 s on one shared H100.", "rev-vdW-DF2 force constants of an adsorbate by finite differences in our DFT code, 3 runs (111 atoms): 731 to 2,059 s each on 16 vCPUs (AMD EPYC, Intel Xeon)."]}